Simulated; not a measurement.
{"formula": "Hf2Zr4C3Sb3", "space_group": "C2/c", "property": "Bader charges", "method": {"name": "r²SCAN, with Bader's analysis of the density", "program": "our DFT code", "known_error": "In our tests on over 100 crystals, our DFT code's and VASP's mean charges of an element differed by 0.01 e in the median, and by about 0.3 e at most, in perchlorates, where our DFT code's match a calculation with all the electrons."}, "notes": ["A Bader charge is not an oxidation state: in a salt it's usually smaller, and in an alloy it also counts how the atoms share the space.", "Our own script averages the atoms' charges, and gives any maximum of the density on a bond between two like atoms of a non-metal or metalloid to those atoms.", "Electrons between the atoms, as in an electride, count as an atom's unless the density has a maximum there.", "The values leave out spin–orbit coupling."], "structure": {"cell": {"a": 10.342, "b": 5.969, "c": 14.265, "beta": 104}, "sites": [["Hf", "8f", 0.0557, 0.084, 0.9145], ["Zr", "8f", 0.1129, 0.4183, 0.0885], ["Zr", "8f", 0.2197, 0.4157, 0.4115], ["C", "4c", 0.25, 0.25, 0], ["C", "8f", 0.0817, 0.2453, 0.5], ["Sb", "4e", 0, 0.5887, 0.25], ["Sb", "8f", 0.1639, 0.0805, 0.2497]], "relaxed_in": "r²SCAN", "starting_structure": "a calculated one from the Open Quantum Materials Database"}, "values": {"mean_charges_e": {"Hf": 1.71, "Zr": 1.64, "C": -2.23, "Sb": -1.1}, "mean_basin_volumes_Å3": {"Hf": 13.6, "Zr": 13.8, "C": 15.3, "Sb": 28.5}}, "ground_state": {"method": "r²SCAN", "program": "our DFT code", "energy_above_hull_meV_per_atom": 58, "magnetic_order": "none"}, "run_times": {"this_property": ["Our DFT code, r²SCAN single point with Bader charges (24 atoms, 243 k-points): 70 s on 16 vCPUs (Intel Xeon)."]}}